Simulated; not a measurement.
{"formula": "TiTaSb", "space_group": "I4/mmm", "property": "orbital make-up of the electronic states", "method": {"name": "r²SCAN, with Löwdin's projections of the states", "program": "our DFT code", "known_error": "In our tests on 61 crystals, our DFT code and VASP agreed within 0.05 eV on a centre and 1 point on a share nine times in ten, but another choice of orbitals often changes a share by 10 to 60% of itself, and typically moves a centre by 0.1 eV, or by 0.3 for an early metal's d and 0.7 for a metal's p."}, "notes": ["Our DFT code projects the states on free atoms' orbitals, made orthogonal by Löwdin's method, and our own script averages over energy, so counts and shares are approximate.", "A shell's centre is the mean energy of the middle 80% of its filled states, over all its element's atoms, and its marks are the means around their 10% and 90% points. Its count includes its share of the bonds, so a formally empty shell has one too.", "Energies are from the Fermi level, and states are counted down to −17 eV. A shell may have gaps between its marks, so its centre is a mean and needn't be a level. Weight in a distant band can pull a mark far out, and the centre too.", "Densities of states are of both spins, and are converged to about 5%, except beside narrow peaks and in dips. Those at the Fermi level are averaged over about 0.1 eV, so beside a steep edge they take in its tail.", "The rest of the states lies in shells that aren't named, such as most elements' outer s, or in no orbital, as between the atoms. Most metals' empty p shells aren't projected on, so their neighbours' counts and shares take in part of that weight.", "These states are calculated without spin–orbit coupling, which would split Sb 5p and Ta 5d."], "caution": "The crystal's structure or ground state is in some doubt; see the notes after the results.", "values": {"filled_shells": {"Ti 3d": {"electrons_per_atom": 3.0, "centre_eV": -1.67, "lower_mark_eV": -4.6, "upper_mark_eV": -0.3}, "Ta 5d": {"electrons_per_atom": 4.2, "centre_eV": -2.33, "lower_mark_eV": -5.4, "upper_mark_eV": -0.7}, "Sb 5s": {"electrons_per_atom": 1.5, "centre_eV": -10.62, "lower_mark_eV": -11.4, "upper_mark_eV": -7.6}, "Sb 5p": {"electrons_per_atom": 3.7, "centre_eV": -4.0, "lower_mark_eV": -5.9, "upper_mark_eV": -2.0}}, "states_at_the_fermi_level_per_eV_per_atom": 0.54, "mean_states_per_eV_per_atom_in_ranges_from_the_fermi_level": {"−1.5 to 0 eV": 0.83, "−0.3 to 0 eV": 0.62, "0 to 0.3 eV": 0.46, "0 to 1.5 eV": 0.91}, "shares_at_the_fermi_level_percent": {"Ti 3d": 62, "Ta 5d": 26, "Sb 5p": 6, "the rest": 5}, "states_at_the_fermi_level_per_eV_per_atom_of_its_element": {"Ti 3d": 1.0, "Ta 5d": 0.42, "Sb 5s": 0.008, "Sb 5p": 0.094}}, "structure": {"cell": {"a": 4.048, "c": 14.309}, "sites": [["Ti", "4e", 0, 0, 0.1568], ["Ta", "4c", 0, 0.5, 0], ["Sb", "4e", 0, 0, 0.3526]], "relaxed_in": "r²SCAN", "starting_structure": "a calculated one from the Alexandria database"}, "ground_state": {"method": "r²SCAN", "program": "our DFT code", "energy_above_hull_meV_per_atom": 5, "magnetic_order": "antiferromagnetic"}, "notes_on_the_results": {"notes": ["Within 1.5 eV of the Fermi level the density of states, per eV and atom and averaged over about 0.1 eV, is highest (1.63) at +1.25 eV. Within 1.5 eV of the Fermi level it is lowest (0.44) at +0.20 eV.", "The remaining notes are on the crystal's structure and ground state.", "Only some starts reach its moments, and DFT often gives such a metal moments that the real one lacks, so this one's may not be real."]}, "run_times": {"this_property": ["Our DFT code, r²SCAN single point with density of states (12 atoms, 294 k-points, 2,028-point k-mesh for the density of states, spin-polarised): 2.1 min on 16 vCPUs (AMD EPYC)."]}}